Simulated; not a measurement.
{"formula": "Mg3Ir2In2", "space_group": "R-3m", "property": "relaxed structure and formation energy", "method": {"name": "r²SCAN", "program": "our DFT code", "known_error": "On alloys and other crystals with few anions or none in our tests, it missed measured formation enthalpies by 0.05 eV per atom and volumes by 1.5% on average. Its competing phases and elements may have used any of our builds. Put on one zero, their energies agreed within 0.13 meV per atom in nine of ten, but about one magnetic run in fifty ended in another state."}, "notes": ["A learned potential took the relaxation's first steps, and DFT finished it. No distortion of lower symmetry was looked for, except any that an order of spins or orbitals brings, so the crystal may be unstable against one.", "The values with spin–orbit coupling rest on a further run, with no atom moved. All the others leave it out. In our tests on six compounds, our DFT code and VASP differed by 0.01 eV per atom on average in the coupling's effect on the formation energy.", "The hull is built from a list of measured and predicted phases of these elements, in the same method. Most of those were relaxed by a learned potential and then loosely by DFT, which in a few left the potential's cell as it was.", "In our tests the cohesive energies of 22 transition metals missed by 0.4 eV per atom on average, and a compound carries its elements' errors in proportion.", "The states at the Fermi level are averaged over about 0.1 eV.", "A label such as Mg1 counts that element's sites, in the structure's order.", "The formation energy is relative to hcp Mg, fcc Ir and tetragonal In.", "Our list of phases has no other structure of this formula, so none was compared."], "structure": {"cell": {"a": 4.606, "c": 21.385}, "sites": [["Mg", "3a", 0, 0, 0], ["Mg", "6c", 0, 0, 0.1359], ["Ir", "6c", 0, 0, 0.261], ["In", "6c", 0, 0, 0.3971]], "relaxed_in": "r²SCAN", "before_relaxation": {"source": "a calculated one from the Alexandria database", "space_group": "R-3m", "cell": {"a": 4.65, "c": 21.451}, "sites": [["Mg", "3a", 0, 0, 0], ["Mg", "6c", 0, 0, 0.136], ["Ir", "6c", 0, 0, 0.2612], ["In", "6c", 0, 0, 0.3986]]}}, "values": {"formation_energy_eV_per_atom": -0.374, "energy_above_hull_meV_per_atom": 19, "cohesive_energy_eV_per_atom": 3.83, "band_gap_eV": 0.0, "states_at_fermi_level_per_eV_per_atom": 0.42, "unenhanced_sommerfeld_coefficient_mJ_per_K2_per_mol_of_atoms": 0.98, "density_g_per_cm3": 8.71, "volume_Å3_per_atom": 18.71, "magnetic_order": "none", "formation_energy_with_spin_orbit_eV_per_atom": -0.359, "band_gap_with_spin_orbit_eV": 0.0, "states_at_fermi_level_with_spin_orbit_per_eV_per_atom": 0.43, "dimensions_of_bonding": 3, "is_polar": false, "nearest_neighbours_Å": {"Ir–In": 2.67, "Mg–Ir": 2.67, "Mg–Mg": 2.91}, "neighbours": {"Mg1": "2 Mg at 2.91 Å, 6 In at 2.99 Å and 6 Ir at 3.08 Å", "Mg2": "4 Ir (1 at 2.67 and 3 at 2.99 Å), 4 Mg (1 at 2.91 and 3 at 2.97 Å) and 3 In at 3.07 Å", "Ir": "4 In (3 at 2.67 and 1 at 2.91 Å) and 7 Mg (1 at 2.67, 3 at 2.99 and 3 at 3.08 Å)", "In": "4 Ir (3 at 2.67 and 1 at 2.91 Å) and 6 Mg (3 at 2.99 and 3 at 3.07 Å)"}, "shortest_distances_of_other_pairs_Å": {"In–In": 3.81}, "lowest_mixture_of_other_formulas": [{"formula": "Mg2IrIn", "space_group": "P6_3/mmc", "share_of_atoms": 0.571, "formation_energy_eV_per_atom": -0.379, "structure_is_from": "OQMD"}, {"formula": "MgIrIn", "space_group": "P4_2/mmc", "share_of_atoms": 0.429, "formation_energy_eV_per_atom": -0.412, "structure_is_by_analogy": true}], "energy_above_that_mixture_meV_per_atom": 19}, "notes_on_the_results": {"notes": ["The relaxed crystal is itself among the listed phases, one from Alexandria.", "No lower state came from starting with parallel or opposed spins."]}, "run_times": {"relaxation_and_ground_state": ["The learned potential PET-MAD, first guess at the structure, which DFT may not use (7 atoms): 10 s on 4 vCPUs (Intel Xeon).", "Our DFT code, r²SCAN single point, 8 runs: from 7 s (7 atoms, 256 k-points, light settings) to 19 s (14 atoms, 128 k-points, spin-polarised, light settings) on 4 vCPUs (AMD EPYC), summing to 94 s.", "Our DFT code, r²SCAN single point, 2 runs (14 atoms, 128 k-points, spin-polarised, light settings): 10 to 16 s each on 16 vCPUs (AMD EPYC).", "Our DFT code, r²SCAN relaxation (7 atoms, 320 k-points, 6 steps): 16 s on 4 vCPUs (AMD EPYC).", "Our DFT code, r²SCAN single point with band energies (7 atoms, 392 k-points, bands at 168 k-points): 20 s on 4 vCPUs (AMD EPYC).", "Our DFT code, r²SCAN single point with density of states (7 atoms, 196 k-points, 1,568-point k-mesh for the density of states): 10 s on 4 vCPUs (AMD EPYC).", "Our DFT code, r²SCAN+SOC single point with density of states (7 atoms, 196 k-points, 1,568-point k-mesh for the density of states): 15 s on 16 vCPUs (AMD EPYC).", "Together these used 21 vCPU-minutes."]}}